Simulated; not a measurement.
{"formula": "Ba2CaSi4B2O14", "space_group": "I-42m", "property": "Seebeck coefficient against doping and temperature", "of": {"carriers": "holes"}, "method": {"name": "Boltzmann equation at a constant relaxation time, on HSE06's bands with spin–orbit coupling, as our own script fitted them to its levels and r²SCAN's", "program": "The DFT code and BoltzTraP2 26.3.1", "known_error": "In our only tests with gaps over 1 eV in r²SCAN, on three oxides and TiCoSb, whose gaps reach 2.2 eV, it fell short of all 14 measured coefficients, typically by a third."}, "notes": ["BoltzTraP2 interpolated the bands from 47 k-points that symmetry leaves distinct, and misses further points near the edges by about 1 meV.", "Each mass is that of one parabolic band with as many holes and the same conductivity or Seebeck coefficient.", "The values without an axis are for grains of all orientations side by side.", "While one sign of carrier conducts, the coefficient depends on how the relaxation time changes with energy, and not on its length. The second set of values has scattering in proportion to the density of states, which in doped crystals missed measurements by more, nearly always falling short, and sometimes had the wrong sign.", "Doping only moves the Fermi level in the static crystal's bands, which is crude at 10²¹ per cm³. Phonon drag and polarons are left out, and whether the crystal can be so doped or so heated isn't calculated.", "The remaining notes are on the crystal's structure and ground state.", "The gap in r²SCAN is typically 20 to 30% too narrow, by our tests."], "caution": "Some of these results are doubtful; see the notes after them.", "values": {"net_doping_per_cm3": [1e+18, 1e+19, 1e+20, 1e+21], "seebeck_coefficient_microvolt_per_K": {"300 K": [782, 584, 386, 199], "600 K": [857, 659, 461, 262], "900 K": [869, 671, 472, 271]}, "seebeck_coefficient_with_scattering_by_density_of_states_microvolt_per_K": {"300 K": [810, 612, 413, 217], "600 K": [861, 663, 464, 264], "900 K": [881, 682, 484, 283]}, "seebeck_coefficient_by_axis_microvolt_per_K": {"a": {"300 K": [730, 532, 332, 121], "600 K": [790, 592, 393, 198], "900 K": [835, 637, 439, 244]}, "c": {"300 K": [909, 711, 514, 333], "600 K": [903, 704, 505, 297], "900 K": [885, 687, 488, 282]}}, "conductivity_over_relaxation_time_1e18_per_ohm_m_s": {"300 K": [0.00039, 0.0039, 0.039, 0.35], "600 K": [0.00042, 0.0042, 0.042, 0.43], "900 K": [0.00042, 0.0042, 0.042, 0.43]}, "conductivity_over_relaxation_time_by_axis_1e18_per_ohm_m_s": {"a": {"300 K": [0.00042, 0.0042, 0.041, 0.33], "600 K": [0.00025, 0.0025, 0.025, 0.23], "900 K": [0.0002, 0.002, 0.02, 0.19]}, "c": {"300 K": [0.00034, 0.0034, 0.034, 0.39], "600 K": [0.00076, 0.0076, 0.077, 0.85], "900 K": [0.00087, 0.0087, 0.087, 0.91]}}, "fermi_level_below_the_valence_band_top_eV": {"300 K": [-0.2, -0.14, -0.08, -0.01], "600 K": [-0.42, -0.3, -0.18, -0.05], "900 K": [-0.65, -0.47, -0.29, -0.1]}, "conductivity_mass_in_electron_masses": {"300 K": [72, 72, 73, 81], "600 K": [67, 67, 67, 65], "900 K": [67, 67, 67, 66]}, "seebeck_mass_in_electron_masses": {"300 K": [9.3, 9.3, 9.3, 9.5], "600 K": [8.4, 8.4, 8.4, 8.1], "900 K": [6.1, 6.1, 6.1, 5.8]}, "highest_power_factor_over_relaxation_time_1e10_W_per_m_K2_s": {"300 K": 1.4, "600 K": 3.0, "900 K": 3.1}, "doping_at_that_power_factor_per_cm3": {"300 K": 1e+21, "600 K": 1e+21, "900 K": 1e+21}, "seebeck_coefficient_at_that_power_factor_microvolt_per_K": {"300 K": 199, "600 K": 262, "900 K": 271}, "gap_of_these_bands_eV": 6.68}, "structure": {"cell": {"a": 10.947, "c": 10.296}, "sites": [["Ba", "8i", 0.2048, 0.2048, 0.4991], ["Ca", "4e", 0, 0, 0.2553], ["Si", "16j", 0.0146, 0.2987, 0.7636], ["B", "8f", 0.167, 0, 0], ["O", "8i", 0.0937, 0.0937, 0.0664], ["O", "16j", 0.0029, 0.1969, 0.3455], ["O", "16j", 0.0604, 0.2462, 0.9023], ["O", "16j", 0.1107, 0.3765, 0.2116]], "relaxed_in": "r²SCAN", "starting_structure": "a measured one from the Crystallography Open Database"}, "ground_state": {"method": "r²SCAN", "program": "dft", "energy_above_hull_meV_per_atom": 0, "magnetic_order": "none"}, "notes_on_the_results": {"notes": ["The holes are so heavy that they may hop rather than move in bands, which the calculation assumes.", "The bands are r²SCAN's, corrected by a fit to HSE06's own levels at 34 k-points. Near the edges the fit misses a point that is left out of it by about 1 meV, on average.", "The bands have a gap of 6.68 eV, against a gap of 5.53 eV in r²SCAN with spin–orbit coupling.", "Within 0.3 eV of their top, the valence bands have maxima at the zone-boundary point k = (0.5, 0, 0.5) (one valley), at Γ (one valley, shared by 3 bands, 0.07 eV lower), at the zone-boundary point k = (0.5, 0.5, 0.5) (2 valleys, 0.28 eV lower) and at a point near k = (0, 0, 0.46) (2 valleys, in one spin–orbit branch, 0.28 eV lower). Here k is in the reciprocal axes of the conventional cell. Valleys with a barrier of under 15 meV between them count as one. Where the coupling parts the spins, a valley that is named for a point may lie beside it.", "The highest power factor is sought among the dopings of 10¹⁷ to 10²¹ per cm³ that give the coefficient the carriers' own sign, and leave the Fermi level within 0.5 eV of the gap. At 300, 600 and 900 K it is still rising at one of those limits."]}, "run_times": {"this_property": ["r²SCAN+SOC single point with band energies, 4 runs (46 atoms, 3×3×3 k-mesh): from 39 s (bands at 4 k-points) to 3.4 min (bands at 53 k-points) on 16 vCPUs (AMD EPYC), summing to 6.6 min.", "Gaussian-process model of a hybrid's correction to the bands, 3 runs: 1 s each on 4 vCPUs (AMD EPYC), summing to 3 s.", "HSE06+SOC single point with band energies, 5 runs (46 atoms, 2×2×2 k-mesh, bands at 6 k-points, light settings): 3.8 to 5.0 min each on 32 vCPUs (AMD EPYC), summing to 22 min.", "BoltzTraP2, band interpolation and Boltzmann transport (46 atoms, 52 bands, 47 irreducible k-points): 6 s on 4 vCPUs (AMD EPYC).", "BoltzTraP2, band interpolation and search for valleys (46 atoms, 52 bands, 47 irreducible k-points): 2 s on 4 vCPUs (AMD EPYC).", "Together these used 13 vCPU-hours."]}}